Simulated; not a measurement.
{"formula": "ZrMnSb2", "space_group": "C2/m", "property": "orbital make-up of the electronic states", "method": {"name": "r²SCAN, with Löwdin's projections of the states", "program": "our DFT code", "known_error": "In our tests on 61 crystals, our DFT code and VASP agreed within 0.05 eV on a centre and 1 point on a share nine times in ten, but another choice of orbitals often changes a share by 10 to 60% of itself, and typically moves a centre by 0.1 eV, or by 0.3 for an early metal's d and 0.7 for a metal's p."}, "notes": ["Our DFT code projects the states on free atoms' orbitals, made orthogonal by Löwdin's method, and our own script averages over energy, so counts and shares are approximate.", "A shell's centre is the mean energy of the middle 80% of its filled states, over all its element's atoms, and its marks are the means around their 10% and 90% points. Its count includes its share of the bonds, so a formally empty shell has one too.", "Energies are from the Fermi level, and states are counted down to −12 eV, or −17 for Zr 4d, Sb 5s and Sb 5p. A shell may have gaps between its marks, so its centre is a mean and needn't be a level. Weight in a distant band can pull a mark far out, and the centre too.", "Densities of states are of both spins, and are converged to about 5%, except beside narrow peaks and in dips. Those at the Fermi level are averaged over about 0.1 eV, so beside a steep edge they take in its tail.", "The rest of the states lies in shells that aren't named, such as most elements' outer s, or in no orbital, as between the atoms. Most metals' empty p shells aren't projected on, so their neighbours' counts and shares take in part of that weight.", "These states are calculated without spin–orbit coupling, which would split Sb 5p.", "The remaining notes are on the crystal's structure and ground state.", "r²SCAN can give a metal moments that are too large, or that the real one lacks, and can choose the wrong order."], "caution": "The crystal's structure or ground state is in some doubt; see the notes after the results.", "values": {"filled_shells": {"Zr 4d": {"electrons_per_atom": 3.2, "centre_eV": -2.12, "lower_mark_eV": -6.4, "upper_mark_eV": -0.4}, "Mn 3d": {"electrons_per_atom": 5.6, "centre_eV": -3.07, "lower_mark_eV": -4.3, "upper_mark_eV": -1.2}, "Sb 5s": {"electrons_per_atom": 1.7, "centre_eV": -9.48, "lower_mark_eV": -10.8, "upper_mark_eV": -5.4}, "Sb 5p": {"electrons_per_atom": 3.6, "centre_eV": -2.88, "lower_mark_eV": -5.2, "upper_mark_eV": -0.9}}, "states_at_the_fermi_level_per_eV_per_atom": 0.38, "mean_states_per_eV_per_atom_in_ranges_from_the_fermi_level": {"−1.5 to 0 eV": 0.62, "−0.3 to 0 eV": 0.49, "0 to 0.3 eV": 0.31, "0 to 1.5 eV": 0.62}, "shares_at_the_fermi_level_percent": {"Zr 4d": 36, "Sb 5p": 35, "Mn 3d": 20, "Sb 5s": 2, "the rest": 6}, "states_at_the_fermi_level_per_eV_per_atom_of_its_element": {"Zr 4d": 0.55, "Mn 3d": 0.31, "Sb 5s": 0.017, "Sb 5p": 0.27}}, "structure": {"cell": {"a": 16.077, "b": 4, "c": 6.761, "beta": 119.21}, "sites": [["Zr", "4i", 0.1215, 0, 0.1476], ["Mn", "4i", 0.3184, 0, 0.1248], ["Sb", "4i", 0.2181, 0, 0.6578], ["Sb", "4i", 0.5021, 0, 0.2325]], "relaxed_in": "r²SCAN", "starting_structure": "a calculated one from the Alexandria database"}, "ground_state": {"method": "r²SCAN", "program": "our DFT code", "energy_above_hull_meV_per_atom": 80, "magnetic_order": "antiferromagnetic"}, "notes_on_the_results": {"notes": ["Within 1.5 eV of the Fermi level the density of states, per eV and atom and averaged over about 0.1 eV, is highest (1.04) at +1.45 eV. Within 1.5 eV of the Fermi level it is lowest (0.20) at +0.40 eV.", "The remaining notes are on the crystal's structure and ground state.", "The crystal's relaxation moved far from the starting structure."]}, "run_times": {"this_property": ["Our DFT code, r²SCAN single point with density of states (16 atoms, 9×9×9 k-mesh, 17×17×17 k-mesh for the density of states, spin-polarised): 17 min on 16 vCPUs (Intel Xeon)."]}}